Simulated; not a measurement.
{"formula": "Hf4NiRu3", "space_group": "Pmmm", "property": "relaxed structure and formation energy", "method": {"name": "r²SCAN", "program": "dft", "known_error": "On magnetic metals in our tests, it missed measured formation enthalpies by 0.08 eV per atom and volumes by 2% on average. Its competing phases and elements may have used any of our builds. Put on one zero, their energies agreed within 0.13 meV per atom in nine of ten, but about one magnetic run in fifty ended in another state."}, "notes": ["A learned potential took the relaxation's first steps, and DFT finished it. No distortion of lower symmetry was looked for, except any that an order of spins or orbitals brings, so the crystal may be unstable against one.", "The values with spin–orbit coupling rest on a further run, with no atom moved and the spins started along c. All the others leave it out.", "The hull is built from a list of measured and predicted phases of these elements, in the same method. Most of those were relaxed by a learned potential and then loosely by DFT, which in a few left the potential's cell as it was.", "In our tests the cohesive energies of 22 transition metals missed by 0.4 eV per atom on average, and a compound carries its elements' errors in proportion.", "The states at the Fermi level are averaged over about 0.1 eV.", "A label such as Hf1 counts that element's sites, in the structure's order.", "The formation energy is relative to hcp Hf, ferromagnetic fcc Ni and hcp Ru.", "Our list of phases has no other structure of this formula, so none was compared.", "r²SCAN can give a metal moments that are too large, or that the real one lacks, and can choose the wrong order."], "values": {"formation_energy_eV_per_atom": -0.718, "energy_above_hull_meV_per_atom": 55, "cohesive_energy_eV_per_atom": 6.84, "band_gap_eV": 0.0, "states_at_fermi_level_per_eV_per_atom": 0.29, "unenhanced_sommerfeld_coefficient_mJ_per_K2_per_mol_of_atoms": 0.69, "density_g_per_cm3": 13.39, "volume_Å3_per_atom": 16.68, "magnetic_order": "antiferromagnetic", "kind_of_order_is_decided_in_this_method": true, "net_moment_μB_per_formula_unit": 0.0, "formation_energy_with_spin_orbit_eV_per_atom": -0.727, "band_gap_with_spin_orbit_eV": 0.0, "states_at_fermi_level_with_spin_orbit_per_eV_per_atom": 0.29, "dimensions_of_bonding": 3, "is_polar": false, "nearest_neighbours_Å": {"Hf–Ni": 2.77, "Hf–Ru": 2.78}, "neighbours": {"Hf1": "4 Ru at 2.78 Å, 4 Ni at 2.79 Å and 6 Hf (4 at 3.20 and 2 at 3.22 Å)", "Hf2": "8 Ru (4 at 2.79 and 4 at 2.80 Å) and 6 Hf (2 at 3.22 and 4 at 3.24 Å)", "Hf3": "2 Ni at 2.77 Å, 6 Ru (4 at 2.79 and 2 at 2.81 Å) and 6 Hf (2 at 3.20, 2 at 3.22 and 2 at 3.24 Å)", "Ni": "8 Hf (4 at 2.77 and 4 at 2.79 Å), 4 Ru at 3.21 Å and 2 Ni at 3.22 Å", "Ru1": "8 Hf (4 at 2.79 and 4 at 2.81 Å) and 6 Ru (2 at 3.22 and 4 at 3.23 Å)", "Ru2": "8 Hf (2 at 2.78, 4 at 2.79 and 2 at 2.80 Å), 2 Ni at 3.21 Å and 4 Ru (2 at 3.22 and 2 at 3.23 Å)"}, "lowest_mixture_of_other_formulas": [{"formula": "HfRu", "space_group": "Pm-3m", "share_of_atoms": 0.75, "formation_energy_eV_per_atom": -0.864, "structure_is_from": "the Materials Project"}, {"formula": "HfNi", "space_group": "Cmcm", "share_of_atoms": 0.25, "formation_energy_eV_per_atom": -0.5, "structure_is_from": "the Materials Project"}], "energy_above_that_mixture_meV_per_atom": 55}, "structure": {"cell": {"a": 3.223, "b": 4.549, "c": 9.103}, "sites": [["Hf", "1a", 0, 0, 0], ["Hf", "1c", 0, 0, 0.5], ["Hf", "2r", 0, 0.5, 0.2472], ["Ni", "1f", 0.5, 0.5, 0], ["Ru", "1h", 0.5, 0.5, 0.5], ["Ru", "2s", 0.5, 0, 0.2487]], "relaxed_in": "r²SCAN", "before_relaxation": {"source": "a calculated one from the Alexandria database", "space_group": "Pmmm", "cell": {"a": 3.212, "b": 4.585, "c": 9.173}, "sites": [["Hf", "1a", 0, 0, 0], ["Hf", "1c", 0, 0, 0.5], ["Hf", "2r", 0, 0.5, 0.2474], ["Ni", "1f", 0.5, 0.5, 0], ["Ru", "1h", 0.5, 0.5, 0.5], ["Ru", "2s", 0.5, 0, 0.2491]]}}, "notes_on_the_results": {"notes": ["Its electrons could fill whole bands, but these overlap the next by at least 1.46 eV."]}, "run_times": {"relaxation_and_ground_state": ["The learned potential PET-OMat, first guess at the structure, which DFT may not use (8 atoms): 12 s on 4 vCPUs (AMD EPYC).", "r²SCAN single point, 8 runs (8 atoms): from 12 s (240 k-points, light settings) to 26 s (288 k-points, spin-polarised, light settings) on 4 vCPUs (Intel Xeon), summing to 2.8 min.", "r²SCAN single point, 11 runs (spin-polarised): from 12 s (16 atoms, 144 k-points, light settings) to 82 s (32 atoms, 60 k-points, light settings) on 16 vCPUs, summing to 6.7 min.", "r²SCAN relaxation, 2 runs (spin-polarised): 30 s (8 atoms, 288 k-points, 5 steps) and 91 s (16 atoms, 320 k-points, 4 steps) on 16 vCPUs (Intel Xeon).", "r²SCAN single point with band energies (16 atoms, 320 k-points, bands at 147 k-points, spin-polarised): 96 s on 16 vCPUs (Intel Xeon).", "r²SCAN single point with density of states (16 atoms, 96 k-points, 768-point k-mesh for the density of states, spin-polarised): 65 s on 16 vCPUs (Intel Xeon).", "r²SCAN+SOC single point with density of states (16 atoms, 96 k-points, 768-point k-mesh for the density of states): 3.6 min on 16 vCPUs (AMD EPYC).", "Together these used 4.2 vCPU-hours."]}}